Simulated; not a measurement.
{"material": "A free film of cubic (Fm-3m) ZrO2 with (110) faces, 8 layers of cations thick, at its crystal's own lattice, bare", "series": ["A free film of ZrO2, about 1.5 nm thick, at its crystal's own lattice, bare. What changes is the phase and its face.", "A free film of a compound in the phase cubic (Fm-3m) with (110) faces, 8 layers of cations thick, at its crystal's own lattice, bare. What changes is the compound.", "A free film of ZrO2 with faces that come from the fluorite cube's {110}, 8 layers of cations thick, at its crystal's own lattice, bare. What changes is the phase and its face.", "A free film of cubic (Fm-3m) ZrO2 with (110) faces, at its crystal's own lattice, bare. What changes is the thickness.", "A free film of cubic (Fm-3m) ZrO2 with (110) faces, 8 layers of cations thick, at its crystal's own lattice, with both faces ended alike. What changes is the ending."], "method": "Plane-wave PAW DFT in VASP 6.6.1, with static nuclei and a 600 eV cutoff, on a neutral periodic film of Zr16O32 with 14 Å of vacuum and a dipole correction. It was cut from the crystal's r²SCAN+rVV10 structure (indexed on a cell of 5.080, 5.080 and 5.080 Å at 90.0°, 90.0° and 90.0°), with a face of 5.080 × 7.184 Å at 90.0°. Energies are on a 2×1 k-mesh that is shifted off Γ. Levels are on a 2×2 one with Γ, which can miss a band's edge, and so are HSE06's energies, as differences from r²SCAN+rVV10's. One-shot HSE06 is HSE06's energy and levels on r²SCAN+rVV10's orbitals, without self-consistency. There is no vibrational energy, substrate or electrode. The learned potential PET-MAD, with an electrostatic term of ours, relaxed 196 arrangements of a face on 1 cut between the layers of cations, with the inside held, and then 30 whole films. It also relaxed 1 start made from the forms that like films take at another thickness or strain, in a smaller cell or in a like compound. With steps from PET-MAD, r²SCAN+rVV10 relaxed 6 structures, and this is the lowest. The others ended +0.00, +0.00, +0.00, +0.22 and +0.29 eV from it. One that only DFT keeps may have little or no barrier against leaving its phase. No larger cell was searched, and no other phase unless this film or a like one fell into it. Every atom was free, with no symmetry. The other functionals' values are single points on that structure and on its crystal's. By our own marks, a film keeps its phase if at most a twentieth of its middle layers' bonds break, as few are new, and as vectors they lie within 0.11 Å of the crystal's on average. A bond that moves by over 1.2 Å counts as broken.", "known_errors": ["r²SCAN+rVV10's bare surface energies, as means over Wulff shapes, against 17 measured on oxides, nearly all by calorimetry on powders: 28% off on average (our mark is 25%), and 7 are too large in size; the changes between them are 79% off (mark 50%), and 37 of 49 go the right way. This missed our marks. The measurements disagree too: monoclinic ZrO2 has 3.45 J/m² by its heat of solution (Radha et al., 2009), and 1.93 by that of adsorbing water (Drazin and Castro, 2015).", "r²SCAN+rVV10's shifts of the outer atoms, against 18 from diffraction on TiO2, Al2O3, MgO and ZnO: 64% off on average (our mark is 40%), and 12 are too large in size; 16 of 18 have the right sign. This missed our marks.", "The crystals' ionisation energies in HSE06, one-shot or self-consistent, against 9 from photoemission on oxides and GaN: 7% off on average (our mark is 10%), and 3 are too large in size; the changes between them are 71% off (mark 50%), and 24 of 27 go the right way. This missed our marks.", "A search with twice the effort, from another seed, found a lower form, by over 0.02 J/m², in 0 of 40 bare films that keep their phase. The largest gain was 0.00 J/m², or 0% of their mean surface energy.", "The records give the forms so found, but a film with no such start may have missed as much.", "In PBEsol, Quantum ESPRESSO's energies for each area differ from VASP's by 1.1% on average, in 82 of our bare films.", "On average over the 319 of our bare ZrO2 films that had both, one-shot HSE06 differs from self-consistent HSE06 by 0.2% in the energy for each area, +0.05 eV (+0.6%) in the ionisation energy and +0.12 eV (+2.4%) in the gap."], "doubts": ["Some of these results are doubtful; see the notes after them."], "thickness_at_the_crystal's_density_nm": 1.44, "r²SCAN+rVV10_phase": "Of the 96 bonds that its middle has as cut, it has broken 4, and it has made 0 new. As vectors they lie 0.34 Å from the crystal's. The coordination there is 6.6. So it has left its phase, as it was cut. Of the compound's crystals that we calculated, each turned and strained to fit, the nearest to its middle is tetragonal (P4₂/nmc), with the atoms a root-mean-square 0.17 Å off, and the next is cubic P-43m (the rhombohedral R3m phase before any strain), at 0.24 Å. That is no close fit.", "energies": {"about": "The film's energy over that of its crystal, for the area of its two faces, so it's their mean.", "excess_energy_J_per_m2": {"r²SCAN+rVV10": 1.547, "r²SCAN": 1.273, "PBEsol": 1.195, "LDA": 1.473, "one-shot HSE06": 1.172, "HSE06": 1.18, "spread_as_percent_of_the_main_value": 24}, "the_compound's_usual_phase": "monoclinic (P2₁/c)", "the_film's_energy_over_that_phase's_crystal_meV_per_cation": {"r²SCAN+rVV10": 578.7, "r²SCAN": 530.0, "PBEsol": 483.6, "LDA": 514.3, "one-shot HSE06": 508.0, "HSE06": 505.8}, "its_own_crystal's_part_of_that_meV_per_cation": {"r²SCAN+rVV10": 138.1, "r²SCAN": 167.6, "PBEsol": 143.3, "LDA": 94.9, "one-shot HSE06": 174.4, "HSE06": 169.9}}, "r²SCAN+rVV10_stress": {"about": "The film's stress beyond its crystal's, as the mean of its two faces. It's positive where a face would shrink, and x is along the cell's first axis.", "excess_stress_N_per_m": {"xx": -9.65, "yy": 6.84, "xy": -0.06}}, "levels_eV": {"the_top's_vacuum_over_the_bottom's": {"r²SCAN+rVV10": 0.0, "r²SCAN": 0.0, "PBEsol": 0.0, "LDA": 0.0, "HSE06": 0.0}, "about_the_edges": "Against the vacuum beside each face. The film's own edges are its last filled and first empty levels, wherever in the film they lie.", "the_film's_own_edges": {"r²SCAN+rVV10": {"top": {"ionisation_energy": 5.53, "electron_affinity": 1.84}, "bottom": {"ionisation_energy": 5.53, "electron_affinity": 1.83}, "gap": 3.7}, "one-shot HSE06": {"top": {"ionisation_energy": 6.29, "electron_affinity": 1.42}, "bottom": {"ionisation_energy": 6.29, "electron_affinity": 1.42}, "gap": 4.87}, "HSE06": {"top": {"ionisation_energy": 6.22, "electron_affinity": 1.46}, "bottom": {"ionisation_energy": 6.22, "electron_affinity": 1.45}, "gap": 4.76}}}, "r²SCAN+rVV10_structure": {"about": "Coordinations are Hoppe's effective ones, with their weighted bond lengths. An anion's charge is Bader's, with its hydrogens'. A face's anions are those down to 1.2 Å under its outer layer of cations.", "space_group_within_0.05_A": "P2_1/m", "its_cut_leaves_two_like_faces": true, "the_crystal": {"coordination": 8.0, "bond_A": 2.2, "bader_charge_e": 2.71, "anions": ["8 O on 4 cations at 2.20 Å, -1.36 e"]}, "layers_of_cations_from_the_top": {"coordination": [5.7, 6.7, 6.3, 6.9, 6.9, 6.3, 6.7, 5.7], "bond_A": [2.11, 2.144, 2.124, 2.155, 2.155, 2.124, 2.144, 2.11], "bader_charge_e": [2.61, 2.66, 2.67, 2.69, 2.69, 2.67, 2.66, 2.61]}, "spacings_between_them_A": [1.272, 2.317, 1.52, 2.086, 1.519, 2.317, 1.271], "their_changes_from_the_crystal's_percent": [-29.2, 29.0, -15.4, 16.1, -15.4, 29.0, -29.2], "each_face's_anions_and_any_foreign_ones_inside": {"top": ["4 O on 3 cations at 2.15 Å, -1.32 e"], "bottom": ["4 O on 3 cations at 2.15 Å, -1.32 e"]}, "cell_A": [[5.08, 0.0, 0.0], [0.0, 7.184, 0.0], [0.0, 0.0, 27.0]], "fractional_positions": {"O": "0.1525 0.5001 0.7403; 0.1525 0.0001 0.7403; 0.6300 0.5003 0.7382; 0.6300 0.0003 0.7382; 0.1140 0.7501 0.6713; 0.1140 0.2501 0.6713; 0.6213 0.2503 0.6693; 0.6213 0.7503 0.6693; 0.7709 0.5003 0.6034; 0.7709 0.0002 0.6034; 0.2756 0.5002 0.5984; 0.2756 0.0002 0.5984; 0.1932 0.2502 0.5333; 0.1932 0.7502 0.5333; 0.6978 0.7503 0.5331; 0.6978 0.2503 0.5331; 0.8022 0.5002 0.4669; 0.8022 0.0002 0.4669; 0.3068 0.5003 0.4667; 0.3068 0.0003 0.4667; 0.2243 0.2503 0.4016; 0.2243 0.7503 0.4016; 0.7291 0.2503 0.3966; 0.7291 0.7503 0.3966; 0.8784 0.5002 0.3307; 0.8784 0.0002 0.3307; 0.3856 0.5004 0.3287; 0.3856 0.0004 0.3287; 0.8697 0.2502 0.2618; 0.8697 0.7502 0.2618; 0.3473 0.2504 0.2597; 0.3473 0.7504 0.2597", "Zr": "0.3761 0.2502 0.7278; 0.3761 0.7502 0.7278; 0.8859 0.5002 0.6807; 0.8859 0.0002 0.6807; 0.4734 0.7502 0.5949; 0.4734 0.2502 0.5949; 0.9874 0.5002 0.5386; 0.9874 0.0002 0.5386; 0.5126 0.2503 0.4614; 0.5126 0.7503 0.4614; 0.0266 0.5003 0.4051; 0.0266 0.0003 0.4051; 0.6138 0.2503 0.3193; 0.6138 0.7503 0.3193; 0.1237 0.5003 0.2722; 0.1237 0.0003 0.2722"}}, "notes_on_the_results": {"doubts": ["This film has left the phase that it was cut from, so its values are those of what it became, and its energy for each area isn't that phase's surface energy. "]}, "run_times": ["a crystal's r²SCAN+rVV10 relaxation in VASP, with steps from PET-MAD, 2 runs (12 atoms): 330 to 446 s each on 8 vCPUs (Intel Xeon).", "a search of the faces with the learned potential PET-MAD, 2 runs (48 atoms): 288 to 609 s each on 16 vCPUs (AMD EPYC).", "a film's r²SCAN+rVV10 relaxation in VASP, with steps from PET-MAD, 8 runs (48 atoms): 250 to 2,146 s each on 16 vCPUs (AMD EPYC, Intel Xeon).", "relaxations with the learned potential PET-MAD (48 atoms): 96 s on 8 vCPUs (AMD EPYC).", "a film's single points in VASP, in r²SCAN+rVV10, r²SCAN, PBEsol and the LDA, with Bader's charges by critic2 (48 atoms): 466 s on 16 vCPUs (Intel Xeon).", "a film's one-shot HSE06 single point in VASP, after one in r²SCAN+rVV10 (48 atoms): 606 s on 16 vCPUs (AMD EPYC).", "a film's HSE06 single point in VASP, after one in r²SCAN+rVV10 (48 atoms): 6,818 s on 32 vCPUs (AMD EPYC).", "a crystal's single points in VASP, in r²SCAN+rVV10, r²SCAN, PBEsol and the LDA, with Bader's charges by critic2, 2 runs (12 atoms): 159 to 314 s each on 8 vCPUs (AMD EPYC).", "a crystal's one-shot HSE06 single point in VASP, after one in r²SCAN+rVV10, 3 runs (12 atoms): 183 to 197 s each on 8 vCPUs (AMD EPYC).", "a crystal's HSE06 single point in VASP, after one in r²SCAN+rVV10, 3 runs (12 atoms): 572 to 1,353 s each on 32 vCPUs (AMD EPYC, Intel Xeon).", "a crystal's r²SCAN+rVV10 relaxation in VASP, with steps from PET-MAD, 10 runs (12 to 24 atoms): 274 to 1,537 s each on 16 vCPUs (AMD EPYC, Intel Xeon).", "a crystal's single points in VASP, in r²SCAN+rVV10, r²SCAN, PBEsol and the LDA, with Bader's charges by critic2 (12 atoms): 179 s on 16 vCPUs (AMD EPYC)."]}